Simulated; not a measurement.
{"formula": "CaSeO4", "space_group": "Cmce", "property": "Raman spectrum", "method": {"name": "harmonic modes at Γ, from force constants, Born charges and Raman tensors by perturbation theory in r²SCAN, with Placzek's formula for a powder's areas at 532 nm and 300 K, off resonance", "program": "The DFT code, with our own scripts for the modes, their symmetries and their areas", "known_error": "In our tests on 40 insulators, half of 110 measured Raman lines were met within 1.4%, and nine in ten within 7%; the line of largest area was the one that is measured strongest in 8 of 10 crystals (whose spectra we took from memory), and no efficiency was set against a measured one."}, "notes": ["Strongest means of largest area. Widths aren't calculated, and a narrow line may stand taller.", "Only a few kinds of bond are examined in naming a mode's motion, so it may also stretch others.", "The remaining notes are on the crystal's structure and ground state.", "The gap in r²SCAN is typically 20 to 30% too narrow, by our tests."], "structure": {"cell": {"a": 7.204, "b": 14.414, "c": 6.376}, "sites": [["Ca", "8f", 0, 0.1247, 0.1204], ["Se", "8f", 0, 0.1233, 0.6165], ["O", "8f", 0, 0.0389, 0.7899], ["O", "8f", 0, 0.2184, 0.759], ["O", "16g", 0.1786, 0.1192, 0.4563]], "relaxed_in": "r²SCAN", "starting_structure": "a calculated one from the Materials Project"}, "values": {"lines_allowed_by_symmetry": 36, "strongest_line_cm-1": 868, "strongest_line_percent_of_area": 42, "strongest_line_efficiency_1e-9_per_cm_per_sr": 190, "total_efficiency_1e-9_per_cm_per_sr": 460, "lines": [{"frequency_cm-1": 58, "symmetry": "B1g", "area_percent_of_strongest": "<1", "kinetic_energy_and_motion": "Se 44%, O 33%, Ca 23%; shifts SeO₄ groups"}, {"frequency_cm-1": 97, "symmetry": "B3g", "area_percent_of_strongest": "<1", "kinetic_energy_and_motion": "Se 42%, O 33%, Ca 25%; shifts SeO₄ groups"}, {"frequency_cm-1": 101, "symmetry": "B2g", "area_percent_of_strongest": "<1", "kinetic_energy_and_motion": "O 77%, Se 22%; turns SeO₄ groups"}, {"frequency_cm-1": 102, "symmetry": "B3g", "area_percent_of_strongest": "<1", "kinetic_energy_and_motion": "O 54%, Se 44%; shifts SeO₄ groups"}, {"frequency_cm-1": 121, "symmetry": "Ag", "area_percent_of_strongest": "<1", "kinetic_energy_and_motion": "Se 46%, O 37%, Ca 17%; shifts SeO₄ groups"}, {"frequency_cm-1": 125, "symmetry": "B2g", "area_percent_of_strongest": "<1", "kinetic_energy_and_motion": "O 62%, Se 28%"}, {"frequency_cm-1": 125, "symmetry": "Ag", "area_percent_of_strongest": 1, "kinetic_energy_and_motion": "Se 46%, Ca 34%, O 20%; shifts SeO₄ groups"}, {"frequency_cm-1": 150, "symmetry": "B2g", "area_percent_of_strongest": 3, "kinetic_energy_and_motion": "O 74%, Ca 19%; turns SeO₄ groups"}, {"frequency_cm-1": 156, "symmetry": "B1g", "area_percent_of_strongest": "<1", "kinetic_energy_and_motion": "O 88%; turns SeO₄ groups"}, {"frequency_cm-1": 157, "symmetry": "Ag", "area_percent_of_strongest": 1, "kinetic_energy_and_motion": "O 63%, Ca 24%"}, {"frequency_cm-1": 169, "symmetry": "B3g", "area_percent_of_strongest": 2, "kinetic_energy_and_motion": "O 69%, Se 17%; turns SeO₄ groups"}, {"frequency_cm-1": 178, "symmetry": "B1g", "area_percent_of_strongest": "<1", "kinetic_energy_and_motion": "O 67%, Ca 29%; turns SeO₄ groups"}, {"frequency_cm-1": 185, "symmetry": "B3g", "area_percent_of_strongest": "<1", "kinetic_energy_and_motion": "Ca 93%"}, {"frequency_cm-1": 229, "symmetry": "Ag", "area_percent_of_strongest": "<1", "kinetic_energy_and_motion": "O 49%, Ca 47%"}, {"frequency_cm-1": 237, "symmetry": "B2g", "area_percent_of_strongest": 1, "kinetic_energy_and_motion": "Ca 64%, O 30%"}, {"frequency_cm-1": 240, "symmetry": "Ag", "area_percent_of_strongest": 1, "kinetic_energy_and_motion": "Ca 72%, O 16%"}, {"frequency_cm-1": 245, "symmetry": "B1g", "area_percent_of_strongest": "<1", "kinetic_energy_and_motion": "O 54%, Ca 36%"}, {"frequency_cm-1": 254, "symmetry": "B3g", "area_percent_of_strongest": 1, "kinetic_energy_and_motion": "Ca 61%, O 30%"}, {"frequency_cm-1": 270, "symmetry": "B1g", "area_percent_of_strongest": 10, "kinetic_energy_and_motion": "O 99%; bends SeO₄ groups"}, {"frequency_cm-1": 312, "symmetry": "B2g", "area_percent_of_strongest": "<1", "kinetic_energy_and_motion": "O 99%; bends SeO₄ groups"}, {"frequency_cm-1": 360, "symmetry": "B1g", "area_percent_of_strongest": "<1", "kinetic_energy_and_motion": "O 78%, Se 22%; bends SeO₄ groups"}, {"frequency_cm-1": 380, "symmetry": "Ag", "area_percent_of_strongest": 22, "kinetic_energy_and_motion": "O 99%; bends SeO₄ groups"}, {"frequency_cm-1": 412, "symmetry": "B3g", "area_percent_of_strongest": 3, "kinetic_energy_and_motion": "O 84%; bends SeO₄ groups"}, {"frequency_cm-1": 415, "symmetry": "B3g", "area_percent_of_strongest": 4, "kinetic_energy_and_motion": "O 93%; bends SeO₄ groups"}, {"frequency_cm-1": 421, "symmetry": "Ag", "area_percent_of_strongest": 1, "kinetic_energy_and_motion": "O 80%, Se 16%; bends SeO₄ groups"}, {"frequency_cm-1": 423, "symmetry": "B2g", "area_percent_of_strongest": 9, "kinetic_energy_and_motion": "O 78%, Se 17%; bends SeO₄ groups"}, {"frequency_cm-1": 479, "symmetry": "B3g", "area_percent_of_strongest": "<1", "kinetic_energy_and_motion": "O 76%, Se 21%; bends SeO₄ groups"}, {"frequency_cm-1": 480, "symmetry": "Ag", "area_percent_of_strongest": 4, "kinetic_energy_and_motion": "O 77%, Se 23%; bends SeO₄ groups"}, {"frequency_cm-1": 855, "symmetry": "B1g", "area_percent_of_strongest": "<1", "kinetic_energy_and_motion": "O 80%, Se 20%; stretches Se–O antisymmetrically"}, {"frequency_cm-1": 866, "symmetry": "B3g", "area_percent_of_strongest": 2, "kinetic_energy_and_motion": "O 97%; stretches Se–O"}, {"frequency_cm-1": 868, "symmetry": "Ag", "area_percent_of_strongest": 100, "kinetic_energy_and_motion": "O 96%; stretches Se–O"}, {"frequency_cm-1": 874, "symmetry": "B3g", "area_percent_of_strongest": 9, "kinetic_energy_and_motion": "O 82%, Se 18%; stretches Se–O antisymmetrically"}, {"frequency_cm-1": 884, "symmetry": "B2g", "area_percent_of_strongest": 15, "kinetic_energy_and_motion": "O 80%, Se 20%; stretches Se–O antisymmetrically"}, {"frequency_cm-1": 887, "symmetry": "Ag", "area_percent_of_strongest": 8, "kinetic_energy_and_motion": "O 79%, Se 20%; stretches Se–O antisymmetrically"}, {"frequency_cm-1": 892, "symmetry": "Ag", "area_percent_of_strongest": 34, "kinetic_energy_and_motion": "O 83%, Se 17%; stretches Se–O antisymmetrically"}, {"frequency_cm-1": 908, "symmetry": "B3g", "area_percent_of_strongest": 2, "kinetic_energy_and_motion": "O 79%, Se 20%; stretches Se–O antisymmetrically"}], "optical_modes_by_where_symmetry_allows_them": {"Raman": "11Ag + 7B1g + 7B2g + 11B3g", "infrared": "10B1u + 10B2u + 6B3u", "neither Raman nor infrared": "7Au"}, "mean_electronic_permittivity": 2.84}, "ground_state": {"method": "r²SCAN", "program": "dft", "energy_above_hull_meV_per_atom": 0, "magnetic_order": "none"}, "notes_on_the_results": {"notes": ["In the vibration at 868 cm⁻¹, with the largest move of an atom taken as 0.1 Å, the first-order changes of length include +0.03 to +0.11 Å for Se–O (1.64 Å long) and −0.08 to 0.00 Å for Ca–O (2.37 to 2.67 Å long, and changing most at 2.43).", "For the three strongest lines, the sites with at least 15% of the kinetic energy are: O2 (48%) and O1 (33%) in the Ag line at 868 cm⁻¹; O3 (57%), O2 (22%) and Se (17%) in the Ag line at 892 cm⁻¹; O3 (49%), O2 (31%) and O1 (19%) in the Ag line at 380 cm⁻¹. An element's sites are numbered in the structure's order.", "A separate calculation of its harmonic spectrum, by frozen waves, found no imaginary mode at its own wavevectors."]}, "run_times": {"this_property": ["r²SCAN DFPT Γ-point phonons, permittivity and Born charges with their ground state (24 atoms, 36 k-points, further k-points of its own for the field's response): 42 s on 16 vCPUs (AMD EPYC).", "r²SCAN DFPT Raman tensors and χ⁽²⁾ with their ground state (24 atoms, 3×3×3 k-mesh, further k-points of its own for the field's response): 65 s on 16 vCPUs (AMD EPYC).", "Together these used 29 vCPU-minutes."]}}